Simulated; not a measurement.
{"material": "amorphous SiO₂/largely crystalline HfO₂ with an oxide layer of 50% Ge and 50% Lu, at 10.9×10¹⁴ cations/cm²", "family": "thinner and thicker dipole layers between amorphous silica and largely crystalline hafnia", "design": {"dopant": "Ge", "codopant": "Lu", "share": 50, "cations": 12}, "added_cations_1e14_per_cm2": {"Ge": 5.44, "Lu": 5.44}, "method": "Learned potentials made this structure. NEP89 quenched the two films, and PET-MAD relaxed them, and then, with every mass set to 25 u, melted the middle of the stack at 5000 K, held it at 3200 K for 4.5 ps, cooled it to 1400 K in 9 ps and then to 100 K, and relaxed it. r²SCAN at 500 eV (PAW, Γ point, dipole correction) then relaxed it for up to 12 steps, towards 0.12 eV/Å. Atoms tagged 0 stayed where the potentials put them, and those tagged 2 moved as one body. The undoped stacks' and crystalline oxides' values were calculated beforehand in the DFT code, with the same PAW files. A threshold shift is the vacuum step of a blank, which is the same stack with a layer of HfO₂, less this stack's. The blank's layer has as many cations as this one. What HSE06 adds to the blank is taken from a blank with eight. No cell was tested for whether bonds still join the silica to the hafnia.", "check_against_measurements": "At this dose the method failed its check. With La, Al and Y, mean shifts from the blank were 0.37 V off, where predicting no shift gives 0.29, though the three came out in the measured order. From the stack with no layer, which wasn't the check's zero, they were 0.20 V off. The measured values were interpolated or scaled from other doses, and the other elements and quantities are unchecked at this one. No measured shift was compared for Ge. No measured shift was compared for Lu.", "limits": "There is no silicon channel, gate metal or fixed charge, and the layer was put at the interface by hand. The potentials have no explicit long-range electrostatics. PET-MAD's energies favour large dipoles more than r²SCAN's do, so it probably exaggerates differences between layers. The slab's free faces can set its gap. The melt's height is fixed by an assumed volume for each oxide, which the added thickness mostly repeats.", "note": "This is one small glass. Its step scatters from glass to glass by 0.6 to 1.2 V, depending on the layer, so only the mean of many is a prediction. A state's shares are as the DFT code divides it among the atoms, and another division would give other shares.", "zero_of_the_shifts": "The blank only adds HfO₂ to HfO₂, which should shift nothing, yet its vacuum step lies 0.41 ± 0.05 V from that of the stack with no layer, for an unknown cause. So the zero of these shifts is unsure by about that much, and those from the blank were mostly more negative than the measured ones. This layer's mean shift is negative from the blank and positive from the stack with no layer, so the calculation doesn't show which way it moves a threshold.", "threshold_shift_of_all_cells_V": {"mean": -0.181, "standard_error": 0.082, "cells": 127, "mean_from_the_stack_with_no_layer": 0.219}, "r2SCAN": {"vacuum_step_hafnia_less_silica_eV": -1.585, "slab_gap_eV": 3.587, "highest_filled_state_shares": {"Si": 0.0, "O": 0.95, "Hf": 0.04, "Ge": 0.0, "Lu": 0.0}, "lowest_empty_state_shares": {"Si": 0.0, "O": 0.49, "Hf": 0.36, "Ge": 0.14, "Lu": 0.01}, "threshold_shift_V": -0.029, "largest_force_left_eV_per_angstrom": 0.083, "dopants": {"Ge": {"effective_coordination_number": 4.44, "oxygen_bond_angstrom": 1.799, "share_of_its_oxygens_on_Si": 0.2, "share_of_its_oxygens_on_Hf": 0.64}, "Lu": {"effective_coordination_number": 4.8, "oxygen_bond_angstrom": 2.177, "share_of_its_oxygens_on_Si": 0.57, "share_of_its_oxygens_on_Hf": 0.39}}, "Si_O_Si_bridges": 39, "oxygens_on_one_Si": 18, "O_O_bonds": 0}, "structure_from_the_learned_potentials": {"cell_angstrom": [10.5, 10.5, 30.0], "elements": "Si O Si O O Si Si O Si O O O O Si O Si O O O O Si O Si O O Si Si Si O O O O Si O O Si O O O Si O O O Si O Si O O O O O O O Si Si O O O O O O O Si Si Si O Si O O Si O O Hf Hf Hf Hf Hf O O O Hf Hf O Hf Hf O O O O O O Hf O O O O O O Hf Hf O Hf O O O O O O Hf O O O Hf O Hf O Hf Hf O O O O O Hf O Hf O O O O O Hf Hf O Hf Hf O O O O O O O O O O Ge O Lu O Lu Ge O Ge Lu Lu O O O O Ge Lu O O O O Lu O Ge O O O O O O O Ge", "tags": "111100101001000000000101111000010101001010100010101100110001111111110011222122222111221121121212111112121112121222121121221212121221122121112122111111111111111111111111111111111", "positions_angstrom": [[7.892, 5.106, 8.728], [3.971, 4.486, 10.17], [1.354, 1.319, 11.338], [1.487, 0.871, 17.169], [0.617, 8.298, 5.644], [5.634, 7.336, 8.324], [4.022, 7.258, 13.019], [6.863, 6.361, 8.774], [9.228, 8.012, 16.126], [8.092, 10.269, 7.72], [0.619, 5.64, 5.779], [4.997, 7.723, 9.757], [3.835, 1.949, 5.153], [0.667, 4.243, 6.609], [4.625, 6.351, 7.498], [8.202, 0.136, 6.125], [4.425, 3.103, 7.395], [7.179, 9.641, 5.314], [0.771, 4.534, 8.208], [8.822, 2.155, 8.354], [4.677, 1.736, 8.233], [7.616, 4.4, 10.133], [8.435, 2.931, 6.987], [2.764, 9.101, 9.356], [3.222, 7.674, 11.642], [5.26, 9.972, 12.612], [3.78, 3.022, 10.766], [1.352, 7.004, 6.24], [7.817, 1.752, 6.002], [5.42, 7.312, 5.152], [9.778, 3.491, 6.287], [0.29, 8.923, 10.177], [3.579, 0.453, 5.796], [4.904, 8.616, 13.472], [2.006, 3.444, 6.177], [3.811, 8.623, 10.463], [9.753, 10.49, 5.645], [1.272, 7.04, 7.873], [0.001, 4.907, 13.163], [5.799, 8.831, 5.718], [5.292, 6.298, 12.598], [2.869, 7.014, 5.691], [2.512, 2.439, 11.576], [7.788, 0.97, 8.768], [6.238, 1.427, 8.557], [0.658, 9.84, 6.141], [4.984, 3.097, 11.937], [2.009, 0.063, 5.587], [9.248, 5.947, 8.402], [0.725, 9.852, 7.75], [8.012, 0.503, 10.303], [9.318, 9.824, 12.385], [3.978, 0.544, 7.374], [3.627, 3.347, 5.999], [6.953, 3.928, 15.239], [1.353, 0.829, 9.781], [5.976, 8.555, 7.311], [4.214, 4.76, 5.4], [7.401, 4.099, 7.51], [4.884, 0.836, 13.353], [10.281, 6.837, 15.833], [4.011, 1.865, 9.673], [4.832, 2.45, 13.45], [0.328, 5.976, 8.806], [8.107, 0.308, 11.93], [8.366, 6.522, 12.068], [1.289, 9.805, 9.24], [8.059, 1.634, 12.803], [4.566, 9.791, 5.235], [4.319, 6.324, 5.895], [0.026, 2.01, 11.807], [0.406, 6.026, 10.421], [6.826, 4.495, 23.316], [9.414, 2.742, 24.415], [4.164, 9.744, 24.408], [9.728, 3.528, 17.133], [9.416, 9.742, 24.412], [8.267, 0.995, 24.84], [5.417, 6.243, 22.832], [2.696, 6.244, 23.027], [1.58, 4.495, 23.319], [5.328, 6.452, 20.708], [9.399, 1.589, 17.439], [4.897, 2.449, 20.806], [9.413, 6.241, 24.414], [5.458, 4.498, 24.791], [6.54, 8.043, 21.226], [6.507, 6.424, 19.146], [0.207, 7.997, 24.781], [1.766, 9.359, 19.225], [0.834, 3.887, 15.914], [1.58, 7.995, 23.311], [6.762, 1.154, 17.262], [8.266, 4.495, 24.843], [2.629, 5.973, 16.805], [0.207, 4.49, 24.789], [9.188, 4.779, 20.667], [9.164, 10.142, 19.488], [7.613, 0.919, 19.037], [2.353, 2.327, 15.761], [3.903, 1.06, 16.293], [6.829, 7.99, 23.313], [0.65, 3.625, 18.735], [2.693, 2.747, 23.031], [6.576, 0.989, 21.094], [0.855, 1.074, 21.014], [1.481, 7.887, 21.212], [0.169, 2.737, 22.833], [0.126, 2.919, 20.658], [7.948, 6.241, 23.021], [3.61, 6.038, 19.706], [5.414, 2.753, 22.831], [6.83, 0.995, 23.313], [2.693, 9.745, 23.019], [5.153, 9.906, 20.721], [5.456, 0.996, 24.78], [3.063, 10.148, 17.641], [0.258, 9.645, 20.591], [8.267, 7.988, 24.84], [1.3, 4.493, 21.207], [7.942, 2.746, 23.026], [3.017, 7.998, 24.838], [5.246, 7.149, 16.141], [4.164, 2.746, 24.417], [9.52, 7.883, 20.688], [1.578, 0.994, 23.313], [3.924, 0.872, 21.34], [3.016, 0.993, 24.838], [0.451, 7.59, 12.718], [0.166, 9.746, 22.827], [5.457, 7.995, 24.784], [5.145, 2.198, 17.49], [2.49, 4.676, 18.58], [3.016, 4.498, 24.848], [4.165, 6.245, 24.417], [0.104, 6.219, 20.763], [5.416, 9.74, 22.824], [3.615, 3.475, 19.759], [3.721, 8.184, 18.228], [1.273, 6.467, 19.124], [0.172, 6.24, 22.834], [8.292, 4.515, 18.169], [0.207, 0.99, 24.787], [7.94, 9.742, 23.031], [8.21, 8.296, 14.939], [3.259, 3.39, 17.167], [7.734, 4.008, 19.833], [6.471, 4.526, 21.085], [1.247, 5.828, 14.882], [2.852, 8.936, 16.039], [9.683, 2.747, 13.5], [0.335, 9.151, 11.928], [6.33, 2.798, 19.23], [10.412, 0.549, 16.417], [6.751, 6.093, 17.056], [7.868, 8.178, 19.434], [8.733, 2.465, 20.01], [4.038, 8.193, 20.769], [6.847, 9.793, 12.364], [6.08, 3.929, 16.626], [10.072, 6.173, 12.001], [7.104, 7.26, 13.595], [3.447, 2.86, 14.197], [7.151, 5.499, 14.882], [4.505, 9.896, 11.179], [3.062, 6.713, 14.156], [5.801, 5.196, 10.857], [10.031, 9.399, 16.526], [2.637, 7.696, 19.666], [6.125, 3.04, 14.198], [8.503, 3.395, 15.43], [8.348, 7.552, 17.44], [4.401, 0.732, 18.843], [0.344, 1.45, 14.956], [1.586, 10.383, 12.189], [6.506, 9.731, 19.19], [3.595, 7.421, 16.511]]}, "structure_after_r2SCAN": {"cell_angstrom": [10.5, 10.5, 30.0], "elements": "Si O Si O O Si Si O Si O O O O Si O Si O O O O Si O Si O O Si Si Si O O O O Si O O Si O O O Si O O O Si O Si O O O O O O O Si Si O O O O O O O Si Si Si O Si O O Si O O Hf Hf Hf Hf Hf O O O Hf Hf O Hf Hf O O O O O O Hf O O O O O O Hf Hf O Hf O O O O O O Hf O O O Hf O Hf O Hf Hf O O O O O Hf O Hf O O O O O Hf Hf O Hf Hf O O O O O O O O O O Ge O Lu O Lu Ge O Ge Lu Lu O O O O Ge Lu O O O O Lu O Ge O O O O O O O Ge", "tags": "111100101001000000000101111000010101001010100010101100110001111111110011222122222111221121121212111112121112121222121121221212121221122121112122111111111111111111111111111111111", "positions_angstrom": [[7.902, 5.11, 8.723], [4.024, 4.648, 10.056], [1.359, 1.54, 11.251], [1.562, 1.314, 16.963], [0.617, 8.298, 5.644], [5.634, 7.336, 8.324], [4.076, 7.536, 12.959], [6.863, 6.361, 8.774], [9.297, 8.453, 15.988], [8.092, 10.269, 7.72], [0.619, 5.64, 5.779], [5.007, 7.809, 9.731], [3.835, 1.949, 5.153], [0.667, 4.243, 6.609], [4.625, 6.351, 7.498], [8.202, 0.136, 6.125], [4.425, 3.103, 7.395], [7.179, 9.641, 5.314], [0.771, 4.534, 8.208], [8.822, 2.155, 8.354], [4.677, 1.736, 8.233], [7.656, 4.452, 10.155], [8.435, 2.931, 6.987], [2.803, 9.255, 9.309], [3.231, 7.921, 11.61], [5.315, 10.22, 12.527], [3.803, 3.194, 10.665], [1.352, 7.004, 6.24], [7.817, 1.752, 6.002], [5.42, 7.312, 5.152], [9.778, 3.491, 6.287], [0.344, 9.08, 10.215], [3.579, 0.453, 5.796], [4.918, 8.899, 13.402], [2.006, 3.444, 6.177], [3.868, 8.793, 10.4], [9.753, 10.49, 5.645], [1.272, 7.04, 7.873], [-0.019, 5.162, 13.056], [5.799, 8.831, 5.718], [5.315, 6.559, 12.535], [2.869, 7.014, 5.691], [2.502, 2.682, 11.464], [7.788, 0.97, 8.768], [6.238, 1.427, 8.557], [0.658, 9.84, 6.141], [5.046, 3.291, 11.808], [2.009, 0.063, 5.587], [9.25, 5.953, 8.38], [0.725, 9.852, 7.75], [8.058, 0.534, 10.293], [9.383, 10.01, 12.423], [3.978, 0.544, 7.374], [3.627, 3.347, 5.999], [6.978, 4.338, 15.129], [1.367, 0.975, 9.714], [5.976, 8.555, 7.311], [4.214, 4.76, 5.4], [7.401, 4.099, 7.51], [4.98, 1.104, 13.244], [10.306, 7.247, 15.683], [4.032, 1.953, 9.67], [4.922, 2.722, 13.349], [0.333, 5.991, 8.774], [8.167, 0.463, 11.918], [8.403, 6.839, 11.901], [1.315, 9.932, 9.225], [8.049, 1.821, 12.724], [4.566, 9.791, 5.235], [4.319, 6.324, 5.895], [0.011, 2.22, 11.684], [0.448, 6.147, 10.373], [6.972, 5.131, 23.118], [9.559, 3.377, 24.217], [4.309, 10.38, 24.209], [9.802, 4.003, 16.957], [9.561, 10.377, 24.214], [8.412, 1.631, 24.642], [5.563, 6.878, 22.634], [2.841, 6.88, 22.829], [1.725, 5.13, 23.12], [5.456, 7.08, 20.498], [9.477, 2.047, 17.255], [5.143, 3.108, 20.644], [9.558, 6.876, 24.216], [5.603, 5.133, 24.593], [6.673, 8.651, 21.038], [6.604, 7.017, 18.936], [0.352, 8.632, 24.583], [1.879, 9.908, 19.0], [0.841, 4.313, 15.708], [1.725, 8.631, 23.113], [6.746, 1.81, 17.101], [8.411, 5.13, 24.644], [2.633, 6.463, 16.631], [0.352, 5.126, 24.59], [9.328, 5.386, 20.465], [9.329, 10.728, 19.276], [7.753, 1.538, 18.754], [2.396, 2.762, 15.552], [3.975, 1.601, 16.171], [6.974, 8.625, 23.114], [0.796, 4.159, 18.527], [2.838, 3.382, 22.833], [6.699, 1.638, 20.904], [1.009, 1.679, 20.822], [1.645, 8.479, 21.015], [0.314, 3.372, 22.634], [0.278, 3.511, 20.455], [8.093, 6.876, 22.823], [3.705, 6.549, 19.596], [5.559, 3.388, 22.633], [6.975, 1.63, 23.115], [2.838, 10.381, 22.821], [5.248, 10.565, 20.474], [5.601, 1.632, 24.582], [3.178, 10.608, 17.405], [0.405, 10.251, 20.37], [8.412, 8.623, 24.642], [1.466, 5.089, 20.992], [8.088, 3.382, 22.828], [3.162, 8.634, 24.64], [5.293, 7.579, 15.934], [4.309, 3.382, 24.219], [9.678, 8.494, 20.534], [1.723, 1.63, 23.115], [4.088, 1.582, 21.143], [3.162, 1.629, 24.64], [0.511, 7.774, 12.694], [0.311, 10.381, 22.629], [5.603, 8.631, 24.586], [5.075, 2.835, 17.449], [2.609, 5.239, 18.339], [3.161, 5.134, 24.65], [4.31, 6.881, 24.219], [0.245, 6.824, 20.567], [5.561, 10.376, 22.626], [4.002, 3.959, 19.218], [3.759, 8.628, 17.951], [1.389, 7.033, 18.923], [0.318, 6.876, 22.636], [8.411, 5.092, 17.947], [0.352, 1.625, 24.588], [8.085, 10.378, 22.832], [8.159, 8.617, 14.888], [3.253, 3.935, 16.863], [7.888, 4.608, 19.622], [6.617, 5.128, 20.889], [1.223, 6.224, 14.687], [2.949, 9.43, 15.754], [9.64, 3.045, 13.35], [0.412, 9.372, 11.945], [6.536, 3.375, 19.059], [10.486, 0.998, 16.235], [6.883, 6.652, 16.836], [8.012, 8.792, 19.287], [8.911, 3.07, 19.773], [4.19, 8.817, 20.475], [6.907, 9.948, 12.363], [6.089, 4.471, 16.492], [10.081, 6.415, 11.89], [7.15, 7.65, 13.414], [3.514, 3.187, 13.985], [7.221, 5.879, 14.687], [4.621, 10.066, 11.068], [3.13, 7.07, 14.142], [5.844, 5.303, 10.871], [10.125, 9.847, 16.228], [2.757, 8.24, 19.446], [6.178, 3.396, 14.091], [8.52, 3.78, 15.311], [8.502, 8.071, 17.356], [4.469, 1.125, 18.68], [0.385, 1.864, 14.755], [1.63, 10.639, 12.159], [6.675, 10.36, 19.013], [3.626, 7.874, 16.21]]}, "run_times": ["melt and quench of 2 cells with the learned potential PET-MAD, 64 runs (177 atoms): 4,263 to 6,006 s each on 4 vCPUs (AMD EPYC).", "r²SCAN relaxation, 127 runs (177 atoms): 154 to 1,325 s each on 16 vCPUs (AMD EPYC, Intel Xeon).", "HSE06 single point, 4 runs (177 atoms): 616 to 988 s each on 16 vCPUs (AMD EPYC, Intel Xeon).", "r²SCAN relaxation (177 atoms): 655 s on 16 vCPUs (Intel Xeon)."]}